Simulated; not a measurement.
{"formula": "Sr4RuO6", "space_group": "R-3c", "property": "dielectric response", "method": {"name": "r²SCAN finite displacements for the vibrations and the Born charges, by forces and Berry phases, and HSE06 perturbation theory for the electronic permittivity, at 0 K, in its magnetic order", "program": "dft", "known_error": "In our tests of this method on magnetic insulators in which HSE06 gave a value, most of them with a U, the electronic permittivity was typically 5% from the measured one (12 crystals, whose mean errors reached 10%), and the static one typically 7% (15, many measured at room temperature, whose mean errors reached 21%), but no tested crystal had a moment on a 4d or 5d metal."}, "notes": ["Perturbation theory here doesn't take r²SCAN with spin, so the electronic permittivity is HSE06's, on the same structure.", "The indices and the reflectance, at normal incidence, hold well below the gap and above the vibrations, and the polarisability is by Clausius and Mossotti's relation. A single permittivity is a mean over directions, and the single index and the reflectance follow from the mean electronic permittivity. The principal indices are listed lowest first, and the birefringence is their spread.", "Tensors have x along a and y in the plane of a and b, and a Born tensor is that of the atom at its site's listed position, with a row for each direction of the field. An element's sites are numbered in the structure's order.", "The listed frequencies are harmonic, at Γ and transverse, with each degenerate set given once. Stability away from Γ wasn't calculated.", "The remaining notes are on the crystal's structure and ground state.", "r²SCAN can choose the wrong magnetic order, or give one to a crystal that really has none."], "caution": "Some of these results are doubtful; see the notes after them.", "values": {"static_permittivity": 15.5, "electronic_permittivity": 4.12, "ionic_permittivity": 11.4, "refractive_index": 2.03, "principal_refractive_indices": [2.011, 2.011, 2.07], "birefringence": 0.058, "reflectance_below_the_gap": 0.116, "electronic_polarisability_Å3_per_formula_unit": 19.8, "static_permittivity_tensor": [[16.1, 0, 0], [0, 16.1, 0], [0, 0, 14.2]], "electronic_permittivity_tensor": [[4.04, 0, 0], [0, 4.04, 0], [0, 0, 4.28]], "born_charges_e": [{"site": "Sr1", "mean": 2.49, "tensor": [[1.66, 0, 0], [0, 1.66, 0], [0, 0, 4.16]]}, {"site": "Sr2", "mean": 2.58, "tensor": [[2.46, 0, 0], [0, 2.92, 0.54], [0, 0.42, 2.36]]}, {"site": "Ru", "mean": 3.63, "tensor": [[3.8, 0, 0], [0, 3.8, 0], [0, 0, 3.27]]}, {"site": "O", "mean": -2.31, "tensor": [[-1.91, 0.44, -0.35], [0.33, -2.61, 0.78], [-0.32, 0.71, -2.42]]}], "infrared_active_frequencies_cm-1": [106, 120, 135, 139, 163, 172, 188, 242, 247, 307, 327, 374, 387, 403, 419, 438, 505], "permittivity_that_each_adds": [1.05, 0.14, 0.36, 0.37, 0.13, 1.84, 2.57, 0.95, 0.55, 0.45, 0.18, 0.0, 1.3, 0.16, 0.02, 1.14, 0.18], "other_optical_frequencies_cm-1": [85, 109, 115, 116, 147, 151, 163, 166, 187, 197, 220, 227, 260, 290, 296, 348, 382, 398, 400, 445, 455, 475, 489, 565, 581], "highest_polar_longitudinal_frequency_cm-1": 596}, "structure": {"cell": {"a": 9.791, "c": 11.759}, "sites": [["Sr", "6a", 0, 0, 0.25], ["Sr", "18e", 0.3639, 0, 0.25], ["Ru", "6b", 0, 0, 0], ["O", "36f", 0.0275, 0.1842, 0.4018]], "relaxed_in": "r²SCAN", "starting_structure": "a calculated one from the Alexandria database"}, "ground_state": {"method": "r²SCAN", "program": "dft", "energy_above_hull_meV_per_atom": 0, "magnetic_order": "antiferromagnetic"}, "notes_on_the_results": {"notes": ["Of the 11.4 that the ions add to the mean permittivity, 2.57 comes from the vibration at 188 cm⁻¹ (kinetic energy 63% Sr, 26% O and 11% Ru), 1.84 from that at 172 cm⁻¹ (72% Sr, 14% O and 14% Ru) and 1.30 from that at 387 cm⁻¹ (60% O and 38% Ru). The lowest vibration that adds 0.1 or more is at 106 cm⁻¹ (88% Sr), and adds 1.05. The polar vibrations' mean frequency, weighted by what each adds and taken over inverse squares, is 186 cm⁻¹.", "The lowest optical vibration's kinetic energy is 88% Sr and 12% O, and the highest one's 100% O.", "Where the gap without exact exchange is narrow or closed, as it is here, HSE06's electronic permittivity can be far off.", "The structure's symmetry forbids piezoelectricity.", "For comparison, the crystal was relaxed again and calculated wholly in PBEsol, with a U of 3.5 eV on Ru. Its volume there is 2.2% smaller. That gives a mean electronic permittivity of 4.85 and a static one of 16.6, with the lowest vibration at 84 cm⁻¹. That relaxation, and any run in PBEsol with phonons or Berry phases, count in this record's times, but not in its values.", "The remaining notes are on the crystal's structure and ground state.", "Without a U, the gap in r²SCAN of a compound with moments on an open d shell can be several times too narrow.", "The ground state leaves out spin–orbit coupling, which is strong on Ru, and can change or remove the moments, and with them the order and any gap."]}, "run_times": {"this_property": ["r²SCAN finite-difference Γ-point phonons with their ground state (22 atoms, 128 k-points, spin-polarised): 23 min on 16 vCPUs (AMD EPYC).", "r²SCAN single point with Berry-phase polarisation, 13 runs (22 atoms, 6×6×6 k-mesh, spin-polarised): 78 s to 5.1 min each on 16 vCPUs (AMD EPYC), summing to 55 min.", "HSE06 single point (22 atoms, 32 k-points, spin-polarised): 7.2 min on 16 vCPUs (Intel Xeon).", "HSE06 DFPT permittivity and Born charges with their ground state (22 atoms, 32 k-points, spin-polarised): 27 min on 32 vCPUs (Intel Xeon).", "PBEsol+U single point, 4 runs (22 atoms, spin-polarised): from 6 s (3×3×3 k-mesh, light settings) to 10 s (32 k-points) on 4 vCPUs (AMD EPYC), summing to 30 s.", "PBEsol+U single point (22 atoms, 128 k-points, spin-polarised): 22 s on 16 vCPUs (Intel Xeon).", "PBEsol+U search for the lowest filling of the orbitals, 2 runs (22 atoms, 3×3×3 k-mesh, spin-polarised, light settings): 7 to 68 s each on 4 vCPUs (AMD EPYC).", "PBEsol+U relaxation (22 atoms, 32 k-points, spin-polarised, 5 steps): 18 s on 16 vCPUs (AMD EPYC).", "PBEsol+U single point with band energies, 2 runs (22 atoms, 128 k-points, spin-polarised): 11 s (bands at 13 k-points) and 37 s (bands at 55 k-points) on 16 vCPUs.", "PBEsol+U DFPT Γ-point phonons, permittivity and Born charges with their ground state (22 atoms, 108 k-points, 144-point k-mesh for the field's response in a reduced basis, spin-polarised): 47 min on 16 vCPUs (Intel Xeon).", "Together these used 50 vCPU-hours."]}}